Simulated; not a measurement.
{"formula": "Ti2FeCoRh2Al2", "space_group": "P-4m2", "property": "electric field gradients and quadrupole couplings", "method": {"name": "r²SCAN", "program": "dft", "known_error": "In our tests on 74 crystals, none a known magnet or with a U, 83 quadrupole couplings lay typically 10% from the measured ones, but small ones can be far off, and in four salts with nearly degenerate d orbitals Fe's Mössbauer splittings were mostly 1.6 to 3 times too large."}, "notes": ["The gradients are for atoms at rest. Vzz is the tensor's principal value of largest size. A coupling is the size of eQVzz/h, for the isotope's tabulated quadrupole moment Q (Stone, IAEA, INDC(NDS)-0833, 2021). A site's number counts its element's sites in the structure's order.", "The gradients are those of the magnetic state, whose order, uneven filling of the orbitals or slight distortion can give a site a gradient or an asymmetry that the structure's symmetry forbids. Where it makes a site's atoms differ, the largest is given. An NQR line leaves out the hyperfine field of that order, which would split it.", "The remaining notes are on the crystal's structure and ground state.", "r²SCAN can give a metal moments that are too large, or that the real one lacks, and can choose the wrong order."], "caution": "Some of these results are doubtful; see the notes after them.", "structure": {"cell": {"a": 4.204, "c": 5.951}, "sites": [["Ti", "2g", 0, 0.5, 0.2481], ["Fe", "1a", 0, 0, 0], ["Co", "1c", 0.5, 0.5, 0.5], ["Rh", "1b", 0.5, 0.5, 0], ["Rh", "1d", 0, 0, 0.5], ["Al", "2g", 0, 0.5, 0.7492]], "relaxed_in": "r²SCAN", "starting_structure": "a calculated one from the Open Quantum Materials Database"}, "values": {"sites": {"Ti": {"Vzz_1e21_V_per_m2": -0.31, "asymmetry": 1.0, "isotope": "49Ti", "quadrupole_coupling_size_MHz": 1.83, "highest_NQR_line_MHz": 0.35}, "Fe": {"Vzz_1e21_V_per_m2": -0.37, "asymmetry": 0.0}, "Co": {"Vzz_1e21_V_per_m2": 0.47, "asymmetry": 0.0, "isotope": "59Co", "quadrupole_coupling_size_MHz": 4.82, "highest_NQR_line_MHz": 1.03}, "Rh1": {"Vzz_1e21_V_per_m2": -1.02, "asymmetry": 0.0}, "Rh2": {"Vzz_1e21_V_per_m2": 0.89, "asymmetry": 0.0}, "Al": {"Vzz_1e21_V_per_m2": 0.2, "asymmetry": 0.88, "Vzz_axis": "at right angles to c", "isotope": "27Al", "quadrupole_coupling_size_MHz": 0.709, "highest_NQR_line_MHz": 0.191}}}, "ground_state": {"method": "r²SCAN", "program": "dft", "energy_above_hull_meV_per_atom": 0, "magnetic_order": "antiferromagnetic"}, "notes_on_the_results": {"notes": ["By Löwdin's projections, Al's p orbital along the axis of Vzz holds 0.88 electrons, and the two across it 0.89 each on average. These counts move charge from anions to cations, so they compare only between sites with like neighbours, and to about 0.03 electron. In our tests an imbalance of under 0.2 electron followed the gradient poorly.", "At Ti, Fe, Co, Rh1 and Rh2, a coarser mesh of k-points may change the gradient by up to a quarter, or by 0.04 × 10²¹ V/m² where it is small.", "Where the asymmetry is near 1, Vzz's sign and axis say little."]}, "run_times": {"this_property": ["r²SCAN single point with electric field gradients, 2 runs (16 atoms, spin-polarised): 63 s (432 k-points) and 1.8 min (896 k-points) on 16 vCPUs (AMD EPYC).", "r²SCAN single point (16 atoms, 432 k-points, spin-polarised): 79 s on 16 vCPUs (AMD EPYC).", "Together these used 66 vCPU-minutes."]}}